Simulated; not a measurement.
{"formula": "Mg5Pd4In4", "space_group": "I4/m", "property": "plasma frequency and Fermi velocity", "method": {"name": "r²SCAN", "program": "The DFT code and BoltzTraP2 26.3.1", "known_error": "In our tests on 28 metals, its plasma frequencies missed the measured ones by 13% in the median and were mostly too high, most of all in the magnets Fe and FeSn, at 1.7 and 2.6 times the measured."}, "notes": ["BoltzTraP2 interpolated the bands from 2256 irreducible k-points. The sums over the Fermi surface are at 300 K, without spin–orbit coupling. The plasma frequency is Drude's, unscreened. All electrons are taken to have one mean free path λ, which isn't calculated. Correlations that make electrons heavier are left out."], "caution": "The crystal's structure or ground state is in some doubt; see the notes after the results.", "values": {"plasma_frequency_eV": 5.24, "rms_fermi_velocity_1e5_m_per_s": 8.34, "resistivity_times_mean_free_path_1e-16_ohm_m2": 16.3, "lowest_plasma_frequency_eV": 4.58, "highest_plasma_frequency_eV": 6.36, "resistivity_times_mean_free_path_along_best_axis_1e-16_ohm_m2": 12.0, "resistivity_times_mean_free_path_along_worst_axis_1e-16_ohm_m2": 19.9}, "structure": {"cell": {"a": 10.586, "c": 4.482}, "sites": [["Mg", "2a", 0, 0, 0], ["Mg", "8h", 0.3123, 0.4101, 0], ["Pd", "8h", 0.0903, 0.231, 0], ["In", "8h", 0.1266, 0.6351, 0]], "relaxed_in": "r²SCAN", "starting_structure": "a calculated one from the Alexandria database"}, "ground_state": {"method": "r²SCAN", "program": "dft", "energy_above_hull_meV_per_atom": 56, "magnetic_order": "none"}, "notes_on_the_results": {"notes": ["The plasma frequency is 4.58 eV in the ab plane and 6.36 along c, with a root mean square of 5.24. On their own k-mesh, these sums have 0.29 states per eV and atom at the Fermi level.", "The resistivity times λ is 19.9 × 10⁻¹⁶ Ω m² in the ab plane and 12.0 along c, with a harmonic mean of 16.3.", "The remaining notes are on the crystal's structure and ground state.", "The crystal's relaxation moved far from the starting structure."]}, "run_times": {"this_property": ["r²SCAN single point with band energies, 10 runs (13 atoms, 180 k-points): from 8 s (bands at 56 k-points) to 45 s (bands at 320 k-points) on 16 vCPUs, summing to 4.1 min.", "BoltzTraP2, band interpolation and Boltzmann transport, 5 runs (13 atoms, 8 bands): from 7 s (56 irreducible k-points) to 39 s (2,256 irreducible k-points) on 4 vCPUs (AMD EPYC), summing to 85 s.", "Together these used 72 vCPU-minutes."]}}